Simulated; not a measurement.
{"formula": "La3U2Tc4", "space_group": "C2/m", "property": "Bader charges", "method": {"name": "r²SCAN, with Bader's analysis of the density", "program": "our DFT code", "known_error": "In our tests on over 100 crystals, our DFT code's and VASP's mean charges of an element differed by 0.01 e in the median, and by about 0.3 e at most, in perchlorates, where our DFT code's match a calculation with all the electrons."}, "notes": ["Sites are numbered by element in the order of the structure's list, and are given only where an element's atoms differ by 0.05 e or more.", "A Bader charge is not an oxidation state: in a salt it's usually smaller, and in an alloy it also counts how the atoms share the space.", "Our own script averages the atoms' charges, and gives any maximum of the density on a bond between two like atoms of a non-metal or metalloid to those atoms.", "Electrons between the atoms, as in an electride, count as an atom's unless the density has a maximum there.", "The values leave out spin–orbit coupling.", "The remaining notes are on the crystal's structure and ground state.", "DFT can miss strong correlation in the 5f bands of uranium, so the real states at the Fermi level may be quite different."], "values": {"mean_charges_e": {"La": 1.18, "U": 0.25, "Tc": -1.01}, "charges_of_unlike_sites_e": {"La1": 1.32, "La2": 1.11, "Tc1": -1.13, "Tc2": -0.89}, "mean_basin_volumes_Å3": {"La": 25.0, "U": 24.5, "Tc": 23.6}}, "structure": {"cell": {"a": 11.693, "b": 4.202, "c": 9.14, "beta": 103.56}, "sites": [["La", "2a", 0, 0, 0], ["La", "4i", 0.3756, 0, 0.6173], ["U", "4i", 0.3256, 0, 0.2225], ["Tc", "4i", 0.0915, 0, 0.645], ["Tc", "4i", 0.2642, 0, 0.9031]], "relaxed_in": "r²SCAN", "starting_structure": "a calculated one from the Alexandria database"}, "ground_state": {"method": "r²SCAN", "program": "our DFT code", "energy_above_hull_meV_per_atom": 54, "magnetic_order": "none"}, "run_times": {"this_property": ["Our DFT code, r²SCAN single point with Bader charges (9 atoms, 480 k-points): 46 s on 16 vCPUs (AMD EPYC)."]}}